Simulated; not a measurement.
{"formula": "Ca4Mg[B4O6(OH)6](CO3)2", "space_group": "C2/m", "property": "band gap", "method": {"name": "HSE06, without phonons or spin–orbit coupling, but for the values that name the coupling", "program": "dft"}, "notes": ["Coordinates of k are in the reciprocal axes of the conventional cell."], "structure": {"cell": {"a": 17.284, "b": 8.53, "c": 4.447, "beta": 101.36}, "sites": [["Ca", "8j", 0.1569, 0.2332, 0.1441], ["Mg", "2a", 0, 0, 0], ["H", "4i", 0.2181, 0, 0.6792], ["H", "8j", 0.0073, 0.3967, 0.2107], ["B", "4h", 0, 0.2288, 0.5], ["B", "4i", 0.099, 0, 0.614], ["C", "4i", 0.3102, 0, 0.2543], ["O", "4i", 0.1025, 0, 0.3029], ["O", "4i", 0.1804, 0, 0.8138], ["O", "4i", 0.3533, 0, 0.0501], ["O", "8j", 0.0455, 0.3271, 0.3255], ["O", "8j", 0.0569, 0.138, 0.7189], ["O", "8j", 0.2128, 0.3679, 0.6494]], "relaxed_in": "r²SCAN+rVV10", "starting_structure": "a calculated one from the Materials Project"}, "values": {"band_gap_eV": 6.74, "gap_type": "indirect", "valence_top_at": "zone-boundary point k = (1, 0, −0.5)", "conduction_bottom_at": "Γ", "least_direct_gap_eV": 6.93, "least_direct_gap_at": "Γ", "band_gap_with_spin_orbit_eV": 6.74}, "ground_state": {"method": "r²SCAN+rVV10", "program": "dft", "energy_above_hull_meV_per_atom": 32, "band_gap_eV": 5.41, "magnetic_order": "none"}, "notes_on_the_results": {"notes": ["Spin–orbit coupling doesn't change the gap in r²SCAN on this structure, and so is taken not to change HSE06's."], "on_the_method": {"known_error": "In our tests on 19 crystals other than halides to which it gave over 6 eV, HSE06 missed the measured gap, mostly an edge of absorption, by 0.65 eV on average, and was usually too narrow."}}, "run_times": {"this_property": ["HSE06 single point with band energies (35 atoms, 30 k-points, bands at 4 k-points): 27 s on 16 vCPUs (AMD EPYC).", "r²SCAN single point (35 atoms, 32 k-points): 14 s on 4 vCPUs (AMD EPYC).", "r²SCAN single point (35 atoms, 135 k-points): 11 s on 16 vCPUs (AMD EPYC).", "r²SCAN single point with band energies, 3 runs (35 atoms, 32 k-points): from 7 s (bands at 10 k-points) to 13 s (bands at 79 k-points) on 16 vCPUs (AMD EPYC), summing to 28 s.", "r²SCAN+SOC single point with band energies (35 atoms, 32 k-points, with a search for the band edges over many further k-points): 22 s on 16 vCPUs (AMD EPYC).", "Together these used 24 vCPU-minutes.", "Of these, the runs added for a study of the band edges with spin–orbit coupling (methods run: r²SCAN, r²SCAN+SOC) used 17 vCPU-minutes.", "A calculation may also rest on runs that weren't added for it."]}}